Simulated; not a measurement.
{"conductor": "Rh (fcc)", "boundary": "Σ3 (111)[1-10] symmetric tilt boundary (the coherent twin)", "disorientation_deg": 60.0, "guest": "S", "series": ["The resistance that guests add to the Σ3 (111)[1-10] symmetric tilt boundary of Rh (fcc)", "The resistance that S adds to conductors' grain boundaries"], "method": "Landauer transmission at zero bias between two semi-infinite perfect crystals, from plane-wave PAW DFT in our DFT code, in r²SCAN, PBEsol and LAK (the meta-GGA of Lebeda, Aschebrock and Kümmel), all on one structure. The junction's potential comes from a slab of 69 atoms, with about 15 Å or more of each crystal, k-points that span 38 Å or more, a Gaussian smearing of 0.1 eV and no search for lower electronic states. Each crystal's potential comes from a bulk run of its own. The plane waves fade out smoothly around 450 eV in r²SCAN, 360 eV in PBEsol and 570 eV in LAK. The conductance per area, G, is averaged over the electrons' energies at 300 K, with the atoms at rest, and is summed over 715 inequivalent k-points in r²SCAN, which the program refined. With G₁ and G₂ the perfect crystals' ballistic conductances, the specific resistance is 1/G − (1/G₁ + 1/G₂)/2, a formula that takes the arriving electrons' directions to be randomised. 1 fΩ m² is 10⁻¹⁵ Ω m². Those sizes and methods are of the cell with 5.33 guests per nm². The clean boundary has the same cutoffs, in its own repeat.", "structure_found_by": "The clean boundary is flat, ordered and at 0 K. 3,485 trials on interatomic potentials, ranked by the learned potential PET-MAD, proposed its forms. r²SCAN relaxed the best in a periodic bicrystal, whose boundaries are about 13 Å apart, and this is the lowest that ended soundly, or the simplest that ties with it. It was then set between two perfect crystals at r²SCAN's lattice, which were held at the offset of that bicrystal's grains, and r²SCAN relaxed the 20 Å between them again, in a slab with about 7 Å or more of each. At 1.33 guests per nm², a learned potential proposed the guest's sites, r²SCAN relaxed 7 of them, and the lowest sound one was taken. Each denser cell starts from that site in a smaller repeat, with no new search, so it needn't be the lowest form at its coverage, and whether it would form wasn't calculated. Every cell was relaxed as a bicrystal with guests at one of its two boundaries, whose grains could part and slide, and then between perfect crystals as the clean one was. The guests are an ordered array, and not a random one. The dilute guest had no moment over 0.1 μB, so no cell has spin.", "tests": "On 15 ordered grain boundaries in 11 conductors, 25 Å of each crystal in the slab changed the resistance by at most 0.5%. Relaxing a region about 10 Å thicker around each of those boundaries changed its resistance by at most 2%. As a second code, SIESTA with TBtrans repeated 200 of our smaller ordered boundaries in PBEsol, on the same structures and by the same formula. Of those, 95 had a guest, and 183 were drawn at random. It gave no result on 2 more. Our DFT code's whole resistance differed from SIESTA's by a median 1.3%, and by at most 20%. In seven null tests, in which the guest was the host's own atom in a shaken supercell, the resistance came within 1.5% of the clean boundary's, and our margin for a real change is twice that. Without the refined run, what the guests add in the main method moved by a median 0.2% of the clean boundary's resistance, and by at most 3%, in 51 cells of 19 cases. A null test at copper's coherent twin was then 3.6% off, so without that run the margin is 7% at a boundary that reflects under a tenth.", "lab_check": "We found no usable measurement of what a known amount of an impurity adds to a boundary's resistance. On elemental metals' clean boundaries this method missed its lab check, as in earlier studies, since real polycrystals resisted up to several times as much.", "the_dilute_site": {"about": "In r²SCAN, PBEsol and RPBE, on r²SCAN's structures, scaled to each method's lattice, at a fixed length and at 0 K. A negative energy favours the boundary over the guest's lowest site in the bulk. In 20 tests, twice the area moved such an energy by about 0.04 eV on average (3 to 6% of the mean size), and by 0.2 eV at most. The lab check above isn't of these energies.", "sort": "in place of Rh", "distance_from_the_boundary's_plane_A": 0.35, "segregation_energy_eV": {"r²SCAN": -0.08, "PBEsol": -0.1, "RPBE": -0.08}}, "by_coverage": [{"guests_per_nm2": 1.33, "guests'_spacing_along_their_rows_and_between_those_A": [9.3, 8.1], "doubts": ["Some of these results are doubtful; see the notes after them."], "results": {"r²SCAN": {"specific_resistance_fOhm_m2": 0.171, "conductance_per_fOhm_m2": 1.606, "perfect_crystal's_ballistic_conductance_per_fOhm_m2": 2.21, "percent_of_channels_reflected": 27.4, "program's_estimate_of_the_k_sum's_error_in_the_conductance_percent": 0.6}, "PBEsol": {"specific_resistance_fOhm_m2": 0.173, "conductance_per_fOhm_m2": 1.594, "perfect_crystal's_ballistic_conductance_per_fOhm_m2": 2.2, "percent_of_channels_reflected": 27.6, "program's_estimate_of_the_k_sum's_error_in_the_conductance_percent": 0.8}, "LAK": {"specific_resistance_fOhm_m2": 0.166, "conductance_per_fOhm_m2": 1.631, "perfect_crystal's_ballistic_conductance_per_fOhm_m2": 2.24, "percent_of_channels_reflected": 27.1, "program's_estimate_of_the_k_sum's_error_in_the_conductance_percent": 0.9}}, "clean_boundary's_specific_resistance_fOhm_m2": {"r²SCAN": 0.0737, "PBEsol": 0.0779, "LAK": 0.0672}, "added_resistance_fOhm_m2": {"r²SCAN": 0.0969, "PBEsol": 0.0953, "LAK": 0.0991}, "added_as_percent_of_the_clean": {"r²SCAN": 132, "PBEsol": 122, "LAK": 147}, "agreement": "All 3 methods with a value have it raise the resistance, by 122% to 147%.", "in_r²SCAN": {"guest's_neighbours_within_1.25_times_its_shortest_bonds_A": {"Rh": [2.33, 2.33, 2.34, 2.34, 2.73, 2.77, 2.77]}, "widening_over_the_clean_boundary_A": 0.02, "grains'_slide_from_the_start_A": 0.01, "largest_change_in_a_distance_under_3.5_A_from_the_start_A": 0.02, "guest's_Bader_charge_e": -0.33}, "notes_on_the_results": {"doubts": ["In r²SCAN and PBEsol and LAK this cell or the clean one lacks the second, refined self-consistent run, so their difference is less sure."]}}, {"guests_per_nm2": 3.2, "guests'_spacing_along_their_rows_and_between_those_A": [4.7, 6.7], "doubts": ["Some of these results are doubtful; see the notes after them."], "results": {"r²SCAN": {"specific_resistance_fOhm_m2": 0.327, "conductance_per_fOhm_m2": 1.285, "perfect_crystal's_ballistic_conductance_per_fOhm_m2": 2.21, "percent_of_channels_reflected": 42.0, "program's_estimate_of_the_k_sum's_error_in_the_conductance_percent": 0.8}, "PBEsol": {"specific_resistance_fOhm_m2": 0.327, "conductance_per_fOhm_m2": 1.28, "perfect_crystal's_ballistic_conductance_per_fOhm_m2": 2.2, "percent_of_channels_reflected": 41.8, "program's_estimate_of_the_k_sum's_error_in_the_conductance_percent": 0.8}, "LAK": {"specific_resistance_fOhm_m2": 0.325, "conductance_per_fOhm_m2": 1.294, "perfect_crystal's_ballistic_conductance_per_fOhm_m2": 2.24, "percent_of_channels_reflected": 42.1, "program's_estimate_of_the_k_sum's_error_in_the_conductance_percent": 0.8}}, "clean_boundary's_specific_resistance_fOhm_m2": {"r²SCAN": 0.0737, "PBEsol": 0.0779, "LAK": 0.0672}, "added_resistance_fOhm_m2": {"r²SCAN": 0.253, "PBEsol": 0.249, "LAK": 0.258}, "added_as_percent_of_the_clean": {"r²SCAN": 344, "PBEsol": 320, "LAK": 384}, "agreement": "All 3 methods with a value have it raise the resistance, by 320% to 384%.", "in_r²SCAN": {"guest's_neighbours_within_1.25_times_its_shortest_bonds_A": {"Rh": [2.31, 2.31, 2.38, 2.42, 2.59, 2.76, 2.76]}, "widening_over_the_clean_boundary_A": 0.06, "grains'_slide_from_the_start_A": 0.07, "largest_change_in_a_distance_under_3.5_A_from_the_start_A": 0.17, "guest's_Bader_charge_e": -0.34}, "notes_on_the_results": {"doubts": ["In r²SCAN and PBEsol and LAK this cell or the clean one lacks the second, refined self-consistent run, so their difference is less sure."]}}, {"guests_per_nm2": 5.33, "guests'_spacing_along_their_rows_and_between_those_A": [4.7, 4.0], "doubts": ["Some of these results are doubtful; see the notes after them."], "results": {"r²SCAN": {"specific_resistance_fOhm_m2": 0.463, "conductance_per_fOhm_m2": 1.094, "perfect_crystal's_ballistic_conductance_per_fOhm_m2": 2.22, "percent_of_channels_reflected": 50.7, "program's_estimate_of_the_k_sum's_error_in_the_conductance_percent": 1.0}, "PBEsol": {"specific_resistance_fOhm_m2": 0.462, "conductance_per_fOhm_m2": 1.092, "perfect_crystal's_ballistic_conductance_per_fOhm_m2": 2.21, "percent_of_channels_reflected": 50.5, "program's_estimate_of_the_k_sum's_error_in_the_conductance_percent": 0.9}, "LAK": {"specific_resistance_fOhm_m2": 0.462, "conductance_per_fOhm_m2": 1.098, "perfect_crystal's_ballistic_conductance_per_fOhm_m2": 2.23, "percent_of_channels_reflected": 50.8, "program's_estimate_of_the_k_sum's_error_in_the_conductance_percent": 0.9}}, "clean_boundary's_specific_resistance_fOhm_m2": {"r²SCAN": 0.0737, "PBEsol": 0.0779, "LAK": 0.0672}, "added_resistance_fOhm_m2": {"r²SCAN": 0.39, "PBEsol": 0.384, "LAK": 0.395}, "added_as_percent_of_the_clean": {"r²SCAN": 529, "PBEsol": 493, "LAK": 588}, "agreement": "All 3 methods with a value have it raise the resistance, by 493% to 588%.", "in_r²SCAN": {"guest's_neighbours_within_1.25_times_its_shortest_bonds_A": {"Rh": [2.31, 2.31, 2.37, 2.37, 2.74, 2.74, 2.81, 2.86, 2.86]}, "widening_over_the_clean_boundary_A": 0.06, "grains'_slide_from_the_start_A": 0.08, "largest_change_in_a_distance_under_3.5_A_from_the_start_A": 0.06, "guest's_Bader_charge_e": -0.34}, "notes_on_the_results": {"doubts": ["In r²SCAN and PBEsol and LAK this cell or the clean one lacks the second, refined self-consistent run, so their difference is less sure."]}}], "the_boundary": {"about": "In r²SCAN, for the clean boundary in the periodic bicrystal. A bond joins atoms within 3.24 Å. An atom is disturbed if its neighbours lie, as a root mean square, over a tenth of the shortest bond from their places in either grain. So small an energy is sensitive to the k-points. ", "lattice_constants_A": [3.801, 3.801, 3.801], "energy_J_m2": 0.133, "excess_volume_A3_per_A2": 0.0, "repeat's_area_A2": 6.3, "the_boundary's_plane_is": "a mirror", "disturbed_atoms_per_nm2": 16.0, "net_bonds_missing_per_nm2": 0.0, "shortest_distances_A": {"bicrystal": {"Rh–Rh": 2.68}, "bulk": {"Rh–Rh": 2.69}}}, "structure_at_5.33_guests_per_nm2": {"guest's_place_among_the_atoms_between_counted_from_0": 14, "repeat_in_the_plane_A": [[4.0312, 2.3274, 0.0], [-4.0312, 2.3274, 0.0]], "lower_crystal": {"fills_the_heights_below_A": 3.295, "vectors_A": [[1.3437, -2.3274, 0.0], [2.6874, 0.0, 0.0], [1.3437, -0.7758, 2.1943]], "atoms_A": [["Rh", 2.012, 1.163, 6.586]]}, "atoms_between_A": [["Rh", 0.669, 1.943, 4.398], ["Rh", 3.358, 1.937, 4.397], ["Rh", -2.021, 1.937, 4.397], ["Rh", 2.013, 1.164, 6.581], ["Rh", -0.676, 1.164, 6.581], ["Rh", 0.669, 3.49, 6.619], ["Rh", 0.669, 0.387, 8.772], ["Rh", -0.678, 2.715, 8.785], ["Rh", 2.015, 2.715, 8.785], ["Rh", 0.669, 1.93, 10.956], ["Rh", -2.019, 1.937, 10.969], ["Rh", 3.357, 1.937, 10.969], ["Rh", 2.022, 1.201, 13.157], ["Rh", -0.681, 1.201, 13.157], ["S", 0.67, 4.01, 13.483], ["Rh", -2.007, 1.985, 15.41], ["Rh", 3.348, 1.985, 15.411], ["Rh", 0.67, 1.974, 15.419], ["Rh", -0.669, 2.789, 17.613], ["Rh", 2.011, 2.789, 17.613], ["Rh", 0.671, 0.452, 17.62], ["Rh", 0.671, 3.571, 19.801], ["Rh", 2.014, 1.24, 19.804], ["Rh", -0.672, 1.24, 19.804], ["Rh", 3.36, 2.014, 21.997], ["Rh", 0.672, 2.017, 21.999], ["Rh", -2.017, 2.014, 21.997]], "upper_crystal": {"fills_the_heights_above_A": 23.1, "vectors_A": [[-1.3437, 2.3274, 0.0], [-2.6874, 0.0, 0.0], [-1.3437, 0.7758, 2.1943]], "atoms_A": [["Rh", 0.672, 3.568, 19.809]]}}, "run_times": ["r²SCAN relaxation between two leads, in our DFT code, 2 runs (15 to 45 atoms): 10 to 153 s each on 16 vCPUs (AMD EPYC, AMD EPYC 9755).", "r²SCAN relaxation of a bicrystal and its third vector, in our DFT code, 2 runs (144 atoms): 47 to 137 s each on 32 vCPUs (AMD EPYC, AMD EPYC 9755).", "r²SCAN relaxation between two leads, in our DFT code, 2 runs (75 to 180 atoms): 151 to 809 s each on 32 vCPUs (AMD EPYC 9755, Intel Xeon).", "r²SCAN transmission in our DFT code (276 atoms): 423 s on one H100.", "PBEsol transmission in our DFT code (276 atoms): 478 s on one H100.", "LAK transmission in our DFT code (276 atoms): 378 s on one H100.", "r²SCAN transmission in our DFT code, 2 runs (23 to 69 atoms): 173 to 1,137 s each on 16 vCPUs (AMD EPYC 9755, Intel Xeon).", "PBEsol transmission in our DFT code, 2 runs (23 to 69 atoms): 87 to 862 s each on 16 vCPUs (AMD EPYC).", "LAK transmission in our DFT code, 2 runs (23 to 69 atoms): 253 to 1,531 s each on 16 vCPUs (Intel Xeon, Intel Xeon 6975P-C).", "r²SCAN relaxation of a bicrystal and its third vector, in our DFT code, 4 runs (36 to 60 atoms): 12 to 176 s each on 16 vCPUs (Intel Xeon 6975P-C).", "r²SCAN transmission in our DFT code (115 atoms): 1,450 s on 32 vCPUs (AMD EPYC 9755).", "PBEsol transmission in our DFT code (115 atoms): 2,628 s on 32 vCPUs (AMD EPYC 9755).", "LAK transmission in our DFT code (115 atoms): 2,538 s on 32 vCPUs (AMD EPYC 9755)."]}